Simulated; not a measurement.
{"formula": "NaIrCl4", "space_group": "C2/m", "property": "spin–orbit splittings at the band edges", "method": {"name": "r²SCAN with spin–orbit coupling", "program": "dft", "known_error": "In our tests on 11 semiconductors with no atom heavier than tellurium, r²SCAN's split-off energies were typically 5% under the measured ones (in Carrier and Wei, arXiv:cond-mat/0403409), while its gaps are usually too narrow, and its spin splittings have had only one test against measurement (Sakano et al., arXiv:1205.3005)."}, "notes": ["The bands, and so the gap, were made self-consistent with spin–orbit coupling, with no atom moved.", "The crystal has an inversion, which with time reversal keeps every level twofold, so no band's spins are split.", "Coordinates of k are in the reciprocal axes of the conventional cell.", "The remaining notes are on the crystal's structure and ground state.", "In our tests on compounds of Rh, Ir, Pd, Pt or Au with oxygen or a halogen, the gap in r²SCAN+rVV10 was typically 30 to 50% narrower than HSE06's, which may itself be too wide."], "structure": {"cell": {"a": 11.065, "b": 3.595, "c": 6.85, "beta": 103.01}, "sites": [["Na", "2a", 0, 0, 0], ["Ir", "2d", 0, 0.5, 0.5], ["Cl", "4i", 0.1179, 0, 0.4157], ["Cl", "4i", 0.3734, 0, 0.1728]], "relaxed_in": "r²SCAN+rVV10", "starting_structure": "a calculated one from the Alexandria database"}, "values": {"r²SCAN_gap_without_the_coupling_eV": 1.79, "r²SCAN_gap_with_the_coupling_eV": 1.72, "valence_top_at": "near k = (0.33, 0, −0.54)", "conduction_bottom_at": "near k = (1, 0.27, 0)", "valence_spin_splitting_meV": 0, "valence_spin_splitting_coefficient_α_eV_Å": 0, "conduction_spin_splitting_meV": 0, "conduction_spin_splitting_coefficient_α_eV_Å": 0}, "ground_state": {"method": "r²SCAN+rVV10", "program": "dft", "energy_above_hull_meV_per_atom": 48, "magnetic_order": "none"}, "notes_on_the_results": {"notes": ["Without the coupling, neither edge is a threefold level that lies clear of the other bands, so no split-off energy is given."]}, "run_times": {"this_property": ["r²SCAN single point, 2 runs (6 atoms): 6 s (80 k-points) and 13 s (384 k-points) on 4 vCPUs (Intel Xeon).", "r²SCAN single point with band energies, 3 runs (6 atoms, 80 k-points): from 6 s (bands at 30 k-points) to 12 s (bands at 142 k-points) on 4 vCPUs (Intel Xeon), summing to 26 s.", "r²SCAN+SOC single point with band energies (6 atoms, 80 k-points, with a search for the band edges over many further k-points): 8 s on 16 vCPUs (Intel Xeon).", "Together these used 5.1 vCPU-minutes."]}}